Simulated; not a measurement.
{"formula": "CuAu6Sn", "space_group": "C2/m", "property": "optical response and colour of a metal", "method": {"name": "r²SCAN", "program": "dft", "known_error": "In our tests on 21 metals, its reflectance near 633 nm missed the measured one by 4 percentage points in the median, but by 19 to 28 in copper, TiN and AuAl₂, and in an earlier test by 38 in VN."}, "notes": ["The spectrum is that of independent particles, without local fields or spin–orbit coupling. The free electrons' damping isn't calculated, but taken as 0.1 eV. The transitions between bands are smeared by 0.1 eV, and their lifetimes, which would smooth peaks and dips, are left out.", "A reflectance is a flat surface's at normal incidence, and the colour is that of its mirror reflection in daylight. They and ε are means over polarisations. The film is free-standing and has that mean ε, and the sunlight is AM1.5G. The sphere is far smaller than the wavelength, and a value for a range is a mean over photon energy.", "r²SCAN puts the filled d bands of Au too high, so any transitions from them begin too low, in a true metal by some tenths of an eV.", "The lowest plasmon is taken as the first energy at which ε₁ rises through zero with an ε₂ under 2, or under 5 if that zero is sharp. The strongest peak of energy loss can lie far higher. Over 8 eV ε₁ often grazes zero, so the plasmon can be many eV wide, and another zero could have counted. Its energy hasn't been tested against measurement."], "values": {"unscreened_plasma_energy_of_free_electrons_eV": 5.98, "least_unscreened_plasma_energy_over_polarisations_eV": 5.22, "polarisation_of_plasmon_and_onset": "in the direction in which the crystal conducts best", "lowest_plasmon_eV": 11.21, "interband_onset_eV": null, "reflectance_percent": {"450 nm": 54, "550 nm": 69, "633 nm": 76, "650 nm": 77}, "permittivity_at_633_nm": {"ε1": -16, "ε2": 12}, "interband_ε2": {"0.5 eV": 139, "0.75 eV": 80, "1 eV": 52, "1.25 eV": 30, "1.5 eV": 20, "2 eV": 11, "3 eV": 8.8, "5 eV": 5.3}, "plasmonic_quality_−ε1/ε2_at_633_nm": 1.3, "colour_CIELAB": {"L*": 87, "a*": 1, "b*": 13, "C*": 13}, "sunlight_absorbed_by_an_opaque_piece_percent": 25, "daylight_through_a_10_nm_film_percent": 34, "width_of_hyperbolic_range_eV": 0.0, "absorption_of_a_small_sphere_in_water_um2_per_um3": {"400 to 700 nm": 23, "700 to 1350 nm": 2.5}, "mean_interband_ε2_from_800_to_2500_nm": 58}, "structure": {"cell": {"a": 5.653, "b": 9.591, "c": 5.212, "beta": 94.41}, "sites": [["Cu", "2a", 0, 0, 0], ["Au", "4i", 0.2465, 0, 0.4464], ["Au", "8j", 0.1163, 0.2286, 0.7542], ["Sn", "2b", 0, 0.5, 0]], "relaxed_in": "r²SCAN", "starting_structure": "a calculated one from the Alexandria database"}, "ground_state": {"method": "r²SCAN", "program": "dft", "energy_above_hull_meV_per_atom": 65, "magnetic_order": "none"}, "notes_on_the_results": {"notes": ["The free electrons' plasma energy is 5.98 eV (6.5 at 20° from c, 6.1 at 25° from a and 5.2 along b). The plasmon is given for light polarised in the direction in which the crystal conducts best. That polarisation's ε₁ first rises through zero at 5.34 eV, but with an ε₂ of 5.3 that is too damped to count as a plasmon. The lowest zero that is sharp, or has little loss, is the plasmon at 11.21 eV.", "For light polarised in the direction in which the crystal conducts best, the ε₂ of the transitions between bands is already over 1 at 0.3 eV, the lowest energy that is looked at, so no onset is given. A clear window, in which it stays under 1 just above the plasmon, is looked for only where the plasmon lies under 5 eV.", "At 633 nm, depending on the polarisation, the reflectance runs from 73 to 79%, a contrast of 7 points by the unrounded values.", "The absorption of a small sphere of it in water has no strong, clear peak between 0.5 and 5 eV, but rises to 77 μm² per μm³ by 5 eV. The sphere's plasmon needs ε₁ near −3.5 and a small ε₂.", "From 5.24 eV to 6.69 eV, ε₁ is negative for one polarisation and positive for another. But to count as hyperbolic it has to be larger in size than ε₂ in both, and no such range is 0.05 eV wide. Within that stretch it comes nearest at 5.66 eV, where ε is −0.31 + 5.1i along b and 0.32 + 5.2i at 38° from a."]}, "run_times": {"this_property": ["r²SCAN single point with independent-particle optics (8 atoms, 432 k-points, 216-point k-mesh for the optics, 117 bands, k·p interpolation between the k-points): 2.0 min on 4 vCPUs (AMD EPYC)."]}}